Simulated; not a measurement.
{"formula": "FePd2Se6", "space_group": "C2/m", "property": "altermagnetism and spin splitting", "method": {"name": "r²SCAN+rVV10", "program": "dft", "known_error": "Its classing of a given order agreed with a second analysis for all 137 antiferromagnets in our tests, so it is as sure as the calculated order and structure."}, "notes": ["The remaining notes are on the crystal's structure and ground state.", "Without a U, r²SCAN+rVV10 can turn an insulating sulfide or selenide with moments into a metal, as r²SCAN did GaV₄S₈ in our tests, though most such metals had no gap in HSE06 either.", "r²SCAN+rVV10 can give a metal moments that are too large, or that the real one lacks, and can choose the wrong order."], "caution": "The crystal's structure or ground state is in some doubt; see the notes after the results.", "structure": {"cell": {"a": 11.399, "b": 3.633, "c": 11.806, "beta": 128.32}, "sites": [["Fe", "2a", 0, 0, 0], ["Pd", "4i", 0.3353, 0, 0.6691], ["Se", "4i", 0.0901, 0, 0.4205], ["Se", "4i", 0.2388, 0, 0.24], ["Se", "4i", 0.4213, 0, 0.0783]], "relaxed_in": "r²SCAN+rVV10", "starting_structure": "a calculated one from the Alexandria database"}, "values": {"is_altermagnet": false, "largest_spin_moment_within_a_sphere_μB": 2.38}, "ground_state": {"method": "r²SCAN+rVV10", "program": "dft", "energy_above_hull_meV_per_atom": 67, "magnetic_order": "antiferromagnetic"}, "notes_on_the_results": {"notes": ["In the calculated order, spins are opposed in all of the Fe–Fe pairs at 3.63 Å. The real crystal's pattern can be another.", "It isn't an altermagnet, since a translation takes one spin's atoms to the other's, which makes the two spins' bands the same at every k-point. None of the orders that were searched is one.", "The remaining notes are on the crystal's structure and ground state.", "In its magnetic order, a distortion strains the crystal by up to 0.6% and shifts atoms by up to 0.02 Å, which is averaged out in the structure that is given."]}}